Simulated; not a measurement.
{"formula": "La2Co3RuAs4", "space_group": "P-4m2", "property": "magnetocrystalline anisotropy and orbital moments", "method": {"name": "r²SCAN with spin–orbit coupling, in the projected form, by second variation, summed by tetrahedra", "program": "dft", "known_error": "On 20 ferromagnetic metals in our tests, given their measured structures and orders, it had the measured easy direction for 16 and the anisotropy constant within a factor of two for 10, but another order can reverse its sign. r²SCAN has no unique form for spins that can tilt. On 60 random magnets with small cells, in the DFT code but with smearing, older PAW data and coarser k-meshes, the spin–orbit part in its multicollinear form, which we trust less, differed from the projected form's by a median of 21%, and had the other sign for 6. In the projected form, second variation came within 10% of self-consistent runs for 56 of the 58 of those that had both."}, "notes": ["The anisotropy is for 0 K, and includes the dipolar energy. We haven't tested the orbital moments against measurements.", "The remaining notes are on the crystal's structure and ground state.", "r²SCAN puts the magnetic metals Cr, Fe and Co too low in energy beside many of their compounds, so one that has been made can seem unstable, most of all where that element is among its competing phases.", "r²SCAN can give a metal moments that are too large, or that the real one lacks, and can choose the wrong order."], "structure": {"cell": {"a": 4.212, "c": 9.582}, "sites": [["La", "2g", 0, 0.5, 0.2587], ["Co", "1a", 0, 0, 0], ["Co", "2g", 0, 0.5, 0.6099], ["Ru", "1b", 0.5, 0.5, 0], ["As", "1c", 0.5, 0.5, 0.5], ["As", "1d", 0, 0, 0.5], ["As", "2g", 0, 0.5, 0.8627]], "relaxed_in": "r²SCAN", "starting_structure": "a calculated one from the Alexandria database"}, "values": {"anisotropy_constant_MJ_per_m3": -0.19, "anisotropy_energy_meV_per_magnetic_atom": -0.21, "easy_plane_at_right_angles_to": "c", "direction_is_clear_of_the_k_point_error": true, "orbital_moments_μB": {"spins along c": {"La": -0.002, "Co1": 0.047, "Co2": 0.004}, "spins along b": {"La": -0.004, "Co1": 0.05, "Co2": 0.004}}}, "ground_state": {"method": "r²SCAN", "program": "dft", "energy_above_hull_meV_per_atom": 116, "magnetic_order": "antiferromagnetic"}, "notes_on_the_results": {"notes": ["In the calculated order, spins are opposed in half of the Co1–Co1 pairs at 4.21 Å and in all at 5.96 Å. An element's sites are numbered as they come in the structure. The real crystal's pattern can be another.", "Spin–orbit coupling is added to the collinear state by second variation. In r²SCAN the spin moments within atomic spheres are Co1 ±1.01; Co2 ±0.06 and 0.00 μB.", "The spins lie in the plane at right angles to c. Along c they cost 0.207 meV per magnetic atom more, so K = −0.195 MJ/m³, to within about 0.013 from the k-points and how they are summed. The order has less symmetry than the crystal, and this is for the domain whose spins are reversed by the shortest step along b and kept by that along a.", "In meV per magnetic atom, the energy along b less that along c is made of −0.237 from spin–orbit coupling in second variation with smearing, +0.028 from removing the smearing and +0.002 from the dipolar fields between the atoms (without a sample's shape). Half the change in each element's spin–orbit energy is La −0.034, Co −0.040, Ru −0.143, As −0.005. That splits what two elements cause together equally between them, and would add up to the first part if second order were exact.", "Orbital moments are means over a site's atoms, projected on orthogonalised (Löwdin) atomic orbitals, in second variation, and positive where parallel to the atom's spin.", "The dipolar part is summed over the spin density of the run without spin–orbit coupling. It leaves out each atom's field on itself, taking an atom to be all the points that lie nearest to it. With touching spheres as the atoms, it would be +0.001 meV per magnetic atom, in place of +0.002.", "In its projected form, r²SCAN sees the spin density only along the direction that is being tested, so a tilt of the spins away from that direction has no exchange field.", "The finest k-mesh has 1,296 points. The directions' energies are summed on it by tetrahedra, which have no smearing but converge more slowly with the k-mesh. The density, the spin and orbital moments and the elements' shares have a Gaussian smearing of 0.1 eV. The PAW data and the cutoff, of 561 eV, are the defaults of the DFT code."]}, "run_times": {"this_property": ["r²SCAN single point (20 atoms, 162 k-points, spin-polarised): 68 s on 16 vCPUs (Intel Xeon).", "NumPy and SciPy, dipolar sum over the spin density: 10 s on 16 vCPUs (Intel Xeon).", "r²SCAN single point with force-theorem magnetic anisotropy, continued from the converged state (20 atoms, 162 k-points, 1,296-point k-mesh for the non-self-consistent bands, spin-polarised): 12 min on 16 vCPUs (Intel Xeon).", "Together these used 3.7 vCPU-hours."]}}